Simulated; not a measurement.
{"formula": "BaMn2Sb2", "space_group": "I4/mmm", "property": "lattice thermal conductivity", "of": {"temperature_K": 300}, "method": {"name": "the phonons' Boltzmann equation with three-phonon, four-phonon and isotope scattering but none by spins, and wave-like tunnelling between branches, on forces from r²SCAN+rVV10", "program": "The DFT code, phono3py 4.13 and FourPhonon 1.3, with our own scripts for the force constants", "known_error": "In our test of r²SCAN near 300 K on 44 crystals that are bonded in three dimensions, it lay typically 13% above single crystals' measured values and 50% above polycrystals', and one in ten was off by a factor of 2. None of those was a metal or a magnet, or held hydrogen."}, "notes": ["The crystal is taken as perfectly ordered, and any mixing of its elements on one kind of site, as in a solid solution, would usually lower the conductivity, and greatly if their masses differ widely.", "The conductivity is a mean over directions, for the perfect lattice as it is at 0 K, whether or not that survives to this temperature.", "The force constants were fitted to the forces in 102 randomly displaced supercells, with Born charges found by perturbation theory with PBEsol+U, on the crystal as relaxed in that, with a U of 3.9 eV on Mn.", "The forces are those of the antiferromagnetic state that was calculated, at 0 K. Heat that the spins carry is left out, and so is their scattering of phonons. That scattering would lower the lattice's part, above all where the spins are disordered. In our test at 300 K, MnF₂, MnO and MnTe, and NiO and Fe₂O₃ with a U, came out at 0.7 to 1.4 times their measured conductivities, but Cr₂O₃ at 3.4 times.", "The strongest bonds set the cubic forces' share, which says little of a loosely held atom.", "The carriers' medians are weighted by the heat that each mode carries, and that of the free path needn't be the product of the other two. These medians follow whichever modes still carry the heat, so more scattering can raise them.", "Branches are counted from the lowest at each wavevector.", "The phonons' mesh has 2,890 wavevectors, and a listed mode's share of the heat is that of all its equivalent wavevectors together. The modes nearest Γ also stand for the longer waves that the mesh misses, so their shares, and those of the lowest frequencies, depend on the mesh.", "Tunnelling between branches is in the conductivity, and is left out of the shares of the heat and of the medians.", "The grains' walls are taken to scatter every phonon. The values by axis within one grain have the bulk crystal's tunnelling.", "The heat capacity and the diffusivity too are the vibrations' alone.", "Wavevectors q are in the reciprocal axes of the conventional cell.", "The values leave out spin–orbit coupling.", "The remaining notes are on the crystal's structure and ground state.", "Without a U, the gap in r²SCAN+rVV10 of a compound with moments on an open d shell can be several times too narrow.", "r²SCAN+rVV10 can choose the wrong magnetic order, or give one to a crystal that really has none."], "values": {"conductivity_W_per_m_K": 2.7, "conductivity_by_axis_W_per_m_K": {"a": 3.2, "b": 3.2, "c": 1.7}, "isotopically_pure_conductivity_W_per_m_K": 2.7, "conductivity_in_100_nm_grains_W_per_m_K": 1.9, "conductivity_by_axis_within_one_100_nm_grain_W_per_m_K": {"a": 2.3, "b": 2.3, "c": 1.2}, "frequency_below_which_heat_is_carried_in_100_nm_grains_cm-1": {"50%": 55, "90%": 126}, "percent_of_heat_by_the_lowest_three_branches_in_100_nm_grains": 61, "lattice_thermal_diffusivity_mm2_per_s": 1.8, "isochoric_heat_capacity_MJ_per_m3_K": 1.45, "heat_carriers": {"median_free_path_nm": 18, "median_speed_km_per_s": 1.6, "median_lifetime_ps": 10, "percent_of_heat_capacity_that_carries_half_the_heat": 2.4}, "frequency_below_which_heat_is_carried_cm-1": {"50%": 45, "90%": 99}, "percent_of_heat_by_frequency_cm-1": {"0 to 20": 22, "20 to 40": 22, "40 to 60": 24, "60 to 80": 16, "80 to 100": 5, "100 to 120": 2, "120 to 140": 1, "140 to 160": 1, "160 to 180": 3, "over 180": 3}, "percent_of_heat_by_branch": {"1": 18, "2": 22, "3": 30, "4": 6, "5": 5, "6": 4, "7 to 15": 14}, "modes_that_carry_the_most_heat": [{"branch": 3, "at": "q = (1/17, 0, 0)", "equivalent_wavevectors": 4, "frequency_cm-1": 17, "speed_km_per_s": 3.7, "lifetime_ps": 180, "percent_of_heat": 7.5}, {"branch": 1, "at": "q = (1/17, 0, 1/5)", "equivalent_wavevectors": 8, "frequency_cm-1": 12, "speed_km_per_s": 1.8, "lifetime_ps": 230, "percent_of_heat": 3.7}, {"branch": 2, "at": "q = (1/17, 1/17, 0)", "equivalent_wavevectors": 4, "frequency_cm-1": 15, "speed_km_per_s": 2.3, "lifetime_ps": 260, "percent_of_heat": 3.5}, {"branch": 3, "at": "q = (0, 0, 1/5)", "equivalent_wavevectors": 2, "frequency_cm-1": 15, "speed_km_per_s": 3.1, "lifetime_ps": 96, "percent_of_heat": 1.5}, {"branch": 3, "at": "q = (2/17, 1/17, 1/5)", "equivalent_wavevectors": 16, "frequency_cm-1": 38, "speed_km_per_s": 3.2, "lifetime_ps": 15, "percent_of_heat": 1.2}, {"branch": 3, "at": "q = (1/17, 0, 1/5)", "equivalent_wavevectors": 8, "frequency_cm-1": 22, "speed_km_per_s": 3.4, "lifetime_ps": 18, "percent_of_heat": 1.1}, {"branch": 3, "at": "q = (1/17, 1/17, 0)", "equivalent_wavevectors": 4, "frequency_cm-1": 22, "speed_km_per_s": 3.4, "lifetime_ps": 34, "percent_of_heat": 1.0}, {"branch": 3, "at": "q = (2/17, 1/17, 0)", "equivalent_wavevectors": 8, "frequency_cm-1": 35, "speed_km_per_s": 3.4, "lifetime_ps": 22, "percent_of_heat": 1.0}], "heat_capacity_weighted_anharmonic_linewidth_percent_of_frequency": 1.3, "cubic_forces_at_classical_thermal_displacements_percent_of_harmonic": 22, "four_phonon_percent_of_heat_carrying_phonons_scattering": 14, "tunnelling_percent_of_conductivity": 2}, "structure": {"cell": {"a": 4.396, "c": 14.269}, "sites": [["Ba", "2a", 0, 0, 0], ["Mn", "4d", 0, 0.5, 0.25], ["Sb", "4e", 0, 0, 0.3643]], "relaxed_in": "r²SCAN+rVV10", "starting_structure": "a calculated one from the Materials Project"}, "ground_state": {"method": "r²SCAN+rVV10", "program": "dft", "energy_above_hull_meV_per_atom": 0, "magnetic_order": "antiferromagnetic"}, "notes_on_the_results": {"notes": ["The conductivity would be 20% higher without four-phonon scattering, and 2% lower in the relaxation-time approximation.", "Our own correction for the longest sound waves, which phono3py's mesh samples poorly, gives 8% of the conductivity.", "By the fitted force constants, the lowest optical mode at Γ is 69 cm⁻¹, moving the atoms mostly perpendicular to c, with 72% of its kinetic energy on Ba, 17% on Sb and 12% on Mn; and the lowest mode of the waves that double the cell, at the zone-boundary point q = (0, 0, 1), is 37 cm⁻¹, moving the atoms mostly perpendicular to c, with 66% of its kinetic energy on Sb and 34% on Mn. Under 40 cm⁻¹ the fit can be off by tens of cm⁻¹, and can hide a weak instability.", "A separate calculation of its harmonic spectrum, by frozen waves, found no imaginary mode at its own wavevectors."]}, "run_times": {"this_property": ["Drawing of randomly displaced supercells: 1 s on 4 vCPUs (AMD EPYC).", "r²SCAN+rVV10 single point, 106 runs (spin-polarised): from 26 s (20 atoms, 36 k-points) to 98 s (30 atoms, 60 k-points) on 16 vCPUs, summing to 77 min.", "PBEsol+U single point, 5 runs (5 atoms, spin-polarised): from 7 s (36 k-points, light settings) to 16 s (288 k-points) on 4 vCPUs (AMD EPYC), summing to 47 s.", "PBEsol+U search for the lowest filling of the orbitals, 2 runs (5 atoms, 25 k-points, spin-polarised, light settings): 4 to 6 s each on 4 vCPUs (AMD EPYC).", "PBEsol+U relaxation (5 atoms, 147 k-points, spin-polarised, 6 steps): 24 s on 4 vCPUs (AMD EPYC).", "PBEsol+U single point with band energies, 3 runs (5 atoms, 288 k-points, spin-polarised): from 14 s (bands at 10 k-points) to 30 s (bands at 87 k-points) on 4 vCPUs (AMD EPYC), summing to 61 s.", "PBEsol+U DFPT permittivity and Born charges with their ground state (5 atoms, 288 k-points, 1,568-point k-mesh for the field's response in a reduced basis, 4,000-point k-mesh for the sum of the electric susceptibility, spin-polarised): 4.7 min on 16 vCPUs (AMD EPYC).", "phono3py and FourPhonon, phonon Boltzmann transport with three-phonon scattering and randomly sampled four-phonon processes, after a fit of force constants to given forces (5 atoms, 2,890 three-phonon q-points): 2.9 min on 16 vCPUs (AMD EPYC).", "Together these used 23 vCPU-hours."]}}